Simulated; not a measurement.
{"formula": "Y3O", "space_group": "R-3c", "property": "Bader charges", "method": {"name": "r²SCAN, with Bader's analysis of the density", "program": "our DFT code", "known_error": "In our tests on over 100 crystals, our DFT code's and VASP's mean charges of an element differed by 0.01 e in the median, and by about 0.3 e at most, in perchlorates, where our DFT code's match a calculation with all the electrons."}, "notes": ["A Bader charge is not an oxidation state: in a salt it's usually smaller, and in an alloy it also counts how the atoms share the space.", "Our own script averages the atoms' charges, and gives any maximum of the density on a bond between two like atoms of a non-metal or metalloid to those atoms.", "Electrons between the atoms, as in an electride, count as an atom's unless the density has a maximum there.", "The remaining notes are on the crystal's structure and ground state.", "r²SCAN can give a metal moments that are too large, or that the real one lacks, and can choose the wrong order."], "values": {"mean_charges_e": {"Y": 0.52, "O": -1.57}, "mean_basin_volumes_Å3": {"Y": 26.5, "O": 13.8}}, "structure": {"cell": {"a": 6.139, "c": 17.134}, "sites": [["Y", "18e", 0.3482, 0, 0.25], ["O", "6b", 0, 0, 0]], "relaxed_in": "r²SCAN", "starting_structure": "a calculated one from the Alexandria database"}, "ground_state": {"method": "r²SCAN", "program": "our DFT code", "energy_above_hull_meV_per_atom": 99, "magnetic_order": "antiferromagnetic"}, "run_times": {"this_property": ["Our DFT code, r²SCAN single point with Bader charges, 2 runs (16 atoms, 256 k-points, spin-polarised): 56 to 59 s each on 16 vCPUs (AMD EPYC)."]}}